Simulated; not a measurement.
{"formula": "CdCo(AsO4)(OH)", "space_group": "Pnma", "property": "band gap", "method": {"name": "HSE06, without phonons or spin–orbit coupling", "program": "dft", "known_error": "In our tests on 44 magnetic insulators of 3d metals, HSE06 missed the measured gap, mostly an edge of absorption, by 0.7 eV on average, and was usually too wide."}, "notes": ["Excitations within a partly filled d shell can absorb light far below this gap.", "The remaining notes are on the crystal's structure and ground state.", "r²SCAN+U can choose the wrong magnetic order, or give one to a crystal that really has none."], "structure": {"cell": {"a": 7.581, "b": 6.078, "c": 8.724}, "sites": [["Cd", "4c", 0.1335, 0.25, 0.3257], ["Co", "4a", 0, 0, 0], ["H", "4c", 0.2634, 0.25, 0.0359], ["As", "4c", 0.1301, 0.25, 0.6729], ["O", "4c", 0.1437, 0.25, 0.0781], ["O", "4c", 0.314, 0.25, 0.5582], ["O", "4c", 0.469, 0.25, 0.9607], ["O", "8d", 0.1217, 0.0163, 0.7797]], "relaxed_in": "r²SCAN+U (U = 2.3 eV on Co)", "starting_structure": "a calculated one from the Materials Project"}, "values": {"band_gap_eV": 2.67, "gap_type": "direct", "valence_top_at": "Γ", "conduction_bottom_at": "Γ", "least_direct_gap_eV": 2.67, "sizes_of_the_largest_moments_within_atomic_spheres_μB": {"Co": 2.59}}, "ground_state": {"method": "r²SCAN+U", "program": "dft", "energy_above_hull_meV_per_atom": 0, "band_gap_eV": 1.74, "magnetic_order": "antiferromagnetic"}, "run_times": {"this_property": ["HSE06 single point with band energies (36 atoms, 24 k-points, bands at 4 k-points, spin-polarised): 2.3 min on 32 vCPUs (AMD EPYC)."]}}